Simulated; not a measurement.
{"formula": "Sn2O(CN2)", "space_group": "Pccn", "property": "orbital make-up of the electronic states", "method": {"name": "r²SCAN, with Löwdin's projections of the states", "program": "our DFT code", "known_error": "In our tests on 61 crystals, our DFT code and VASP agreed within 0.05 eV on a centre and 1 point on a share nine times in ten, but another choice of orbitals often changes a share by 10 to 60% of itself, and typically moves a centre by 0.1 eV, or by 0.3 for an early metal's d and 0.7 for a metal's p."}, "notes": ["Our DFT code projects the states on free atoms' orbitals, made orthogonal by Löwdin's method, and our own script averages over energy, so counts and shares are approximate.", "A shell's centre is the mean energy of the middle 80% of its filled states, over all its element's atoms, and its marks are the means around their 10% and 90% points. Its count includes its share of the bonds, so a formally empty shell has one too.", "What a shell has below the lowest energy that is counted, as in the 2s bands of N, O and F, is left out, so its count can be short.", "Energies are from the valence-band top, and states are counted down to −12 eV, or −17 for Sn 5s. A shell may have gaps between its marks, so its centre is a mean and needn't be a level. Weight in a distant band can pull a mark far out, and the centre too.", "The shares of the highest filled and the lowest empty state are means over any states that are degenerate with them. Those within 0.3 eV can differ, since a flatter band nearby can outweigh that state.", "The rest of the states lies in shells that aren't named, such as most elements' outer s, or in no orbital, as between the atoms.", "These states are calculated without spin–orbit coupling, which would split Sn 5p.", "The remaining notes are on the crystal's structure and ground state.", "The gap in r²SCAN is typically 20 to 30% too narrow, by our tests."], "structure": {"cell": {"a": 5.458, "b": 13.504, "c": 5.562}, "sites": [["Sn", "8e", 0.0475, 0.1505, 0.4652], ["C", "4a", 0, 0, 0], ["O", "4c", 0.25, 0.25, 0.2506], ["N", "8e", 0.123, 0.0665, 0.0877]], "relaxed_in": "r²SCAN", "starting_structure": "a calculated one from the Materials Cloud three-dimensional crystals database, as copied in the data set Massive Atomic Diversity"}, "values": {"filled_shells": {"Sn 5s": {"electrons_per_atom": 1.6, "centre_eV": -4.95, "lower_mark_eV": -9.1, "upper_mark_eV": -1.2}, "Sn 5p": {"electrons_per_atom": 1.3, "centre_eV": -3.78, "lower_mark_eV": -7.7, "upper_mark_eV": -1.1}, "C 2p": {"electrons_per_atom": 1.9, "centre_eV": -5.96, "lower_mark_eV": -7.6, "upper_mark_eV": -4.1}, "O 2p": {"electrons_per_atom": 5.0, "centre_eV": -4.43, "lower_mark_eV": -7.6, "upper_mark_eV": -2.0}, "N 2p": {"electrons_per_atom": 4.0, "centre_eV": -4.8, "lower_mark_eV": -8.7, "upper_mark_eV": -1.6}}, "shares_within_0.3_eV_of_the_valence_band_top_percent": {"Sn 5s": 30, "N 2p": 29, "Sn 5p": 22, "O 2p": 16, "C 2p": 1, "the rest": 2}, "shares_within_0.3_eV_of_the_conduction_band_bottom_percent": {"Sn 5p": 65, "C 2p": 18, "Sn 5s": 6, "N 2p": 4, "O 2p": 1, "the rest": 6}, "shares_of_the_highest_filled_state_percent": {"N 2p": 31, "Sn 5s": 30, "Sn 5p": 19, "O 2p": 17, "the rest": 2}, "shares_of_the_lowest_empty_state_percent": {"Sn 5p": 66, "C 2p": 20, "Sn 5s": 7, "N 2p": 2, "the rest": 5}}, "ground_state": {"method": "r²SCAN", "program": "our DFT code", "energy_above_hull_meV_per_atom": 78, "magnetic_order": "none"}, "run_times": {"this_property": ["Our DFT code, r²SCAN single point with density of states (24 atoms, 75 k-points, 400-point k-mesh for the density of states): 38 s on 16 vCPUs (AMD EPYC)."]}}